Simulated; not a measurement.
{"formula": "ZrO2", "space_group": "P2_1/c", "property": "point defect", "of": {"defect": "interstitial O"}, "method": {"name": "DD-RSH-CAM supercell at one k-point, with the atoms held where r²SCAN left them after a search in PBEsol, and corrected for its size", "program": "VASP 6.6.1, with our DFT code for the band gap and the permittivities, and pydefect 0.10.1 for the correction"}, "notes": ["Charges from +2 to −2 were calculated, in a supercell of 72 atoms whose images lie 9.6 Å apart. There, at one mean-value k-point, away from Γ, VASP relaxed 20 defect structures with PBEsol, and then, with r²SCAN, the best at each charge that the defect held. A relaxation stops, often at its first step in the second functional, once it is predicted to gain under 4 meV more in the first or 8 meV in the second, and that gain is counted. One that runs out of steps may have up to 50 meV left. The size correction (after Kumagai and Oba) uses a static permittivity of 17 to 23 by axis.", "Each charge's spin was chosen at a k-point that splits degenerate levels, and in PBEsol unless another came close there, so a higher one may be the true one. Only its likeliest places were calculated, so a lower one may have been missed. Only the nearest neighbours are listed, so longer bonds may be left out.", "The remaining notes are on the crystal's structure and ground state.", "The gap in r²SCAN is typically 20 to 30% too narrow, by our tests."], "caution": "Some of these results are doubtful; see the notes after them.", "structure": {"cell": {"a": 5.154, "b": 5.226, "c": 5.331, "beta": 99.41}, "sites": [["Zr", "4e", 0.2239, 0.0421, 0.2903], ["O", "4e", 0.0503, 0.7573, 0.0222], ["O", "4e", 0.4311, 0.1671, 0.6554]], "relaxed_in": "r²SCAN", "starting_structure": "a calculated one from the Open Quantum Materials Database"}, "values": {"host_band_gap_eV": 6.16, "stable_charges": [2, 1, 0, -2], "transition_levels": [{"charges": "+2/+1", "above_valence_band_eV": 1.52, "below_conduction_band_eV": 4.65}, {"charges": "+1/0", "above_valence_band_eV": 1.56, "below_conduction_band_eV": 4.6}, {"charges": "0/-2", "above_valence_band_eV": 3.22, "below_conduction_band_eV": 2.94}]}, "ground_state": {"method": "r²SCAN", "program": "our DFT code", "energy_above_hull_meV_per_atom": 0, "magnetic_order": "none"}, "notes_on_the_results": {"notes": ["VASP then ran DD-RSH-CAM on five of the defect's structures and on the perfect cell, with the atoms held. Those are the states that were stable in r²SCAN or might become so, and the hybrid hasn't tested any other charge. The valence-band top is the perfect cell's highest level, moved by r²SCAN's step from its k-point to the true top, and the gap of 6.2 eV is DD-RSH-CAM's by our DFT code. DD-RSH-CAM's share of exact exchange falls from 100% at short range to 21% at long range, which is the inverse of the crystal's electronic permittivity, and is half way between at 0.3 Å. Where a band edge is made of d levels whose shell isn't full, DD-RSH-CAM's gap can be far too wide: by 1 to 3 eV in the monoxides from MnO to NiO (Liu et al., 2020, J. Phys.: Condens. Matter 32, 015502). In our tests it is 0.7 eV too wide in TiO₂, whose shell is empty, and in LiCoO₂, whose cobalt has no moment, it is 6.5 eV where HSE06 gives 4.2.", "As the Fermi level rises through the gap, the defect's charge goes from +2 to +1, then 0, then −2. (+2/+1) lies 1.52 eV above the valence-band top and 4.65 eV below the conduction-band bottom. (+1/0) lies 1.56 eV above the valence-band top and 4.60 eV below the conduction-band bottom. (0/−2) lies 3.22 eV above the valence-band top and 2.94 eV below the conduction-band bottom. It takes more than one electron at once (negative U), and there the charge −1 lies 0.39 eV higher.", "Counting from the valence-band top, the study from r²SCAN's energies, in HSE06's gap of 5.2 eV, has (+2/+1) at 0.85 eV; (+1/0) at 1.02 eV; (0/−2) at 2.38 eV. That puts (+2/+1) 4.36 eV, (+1/0) 4.18 eV and (0/−2) 2.82 eV below HSE06's conduction-band bottom.", "At a charge of −2, it has 3 Zr at 2.12 to 2.25 Å and 3 O at 2.35 to 2.52 Å, and one O atom has moved 1.0 Å away from it. At a charge of 0, it has 1 O at 1.50 Å, and one O atom has moved 0.8 Å away from it. At a charge of +1, with one unpaired electron and 74% of the atoms' spin on two O, it has 1 O at 1.45 Å. At a charge of +2, it has 2 O at 1.48 to 1.55 Å.", "At a charge of +2, DD-RSH-CAM leaves a force of 2.4 eV/Å, net of any in the perfect cell, on an atom, so that state might gain up to some tenths of an eV by relaxing.", "The charge +1 is stable by only 0.02 eV, which is within this method's error, so it may not be stable at all.", "The remaining notes are on the crystal's structure and ground state.", "The crystal's relaxation moved far from the starting structure."], "on_the_method": {"known_error": "This sort of defect wasn't checked systematically, but donors' levels deeper than 0.1 eV were 0.4 eV from measured ones on average, and anion vacancies' 0.2 eV."}}, "run_times": {"this_property": ["Our DFT code, r²SCAN DFPT permittivity and Born charges with their ground state (12 atoms, 72 k-points, further k-points of its own for the field's response): 11 s on 16 vCPUs (AMD EPYC).", "Our DFT code, RPA@r²SCAN dielectric matrix at one q-point with its ground state (12 atoms, 4 k-points, 1,272 empty bands, 150 eV screening cutoff): 13 s on 16 vCPUs (AMD EPYC).", "Our DFT code, DD-RSH-CAM single point (12 atoms, 40 k-points): 21 s on 16 vCPUs (AMD EPYC).", "Our DFT code, DD-RSH-CAM's screened stand-in single point with band energies (12 atoms, 40 k-points, bands at 3 k-points): 42 s on 16 vCPUs (Intel Xeon).", "Our DFT code, r²SCAN single point (12 atoms, 72 k-points): 22 s on 4 vCPUs (Intel Xeon).", "Our DFT code, HSE06 single point with band energies (12 atoms, 40 k-points, bands at 3 k-points): 31 s on 16 vCPUs (AMD EPYC).", "Our DFT code, r²SCAN single point with band energies (12 atoms, 126 k-points, bands at 4 k-points): 12 s on 4 vCPUs (Intel Xeon).", "Our DFT code, r²SCAN DFPT Γ-point phonons, permittivity and Born charges with their ground state (12 atoms, 72 k-points, further k-points of its own for the field's response): 23 s on 16 vCPUs (AMD EPYC).", "pydefect, finite-size charge corrections, 22 runs: 2 to 3 s each on 4 vCPUs, summing to 58 s.", "Its runs, timed or not, include those on the perfect crystal, and the semilocal search for the defect's structures."]}}